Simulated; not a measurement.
{"formula": "GaP", "space_group": "F-43m", "property": "phonon spectrum", "method": {"name": "harmonic phonons by finite displacements in r²SCAN", "program": "The DFT code for the forces and phonopy 4.13 for the interpolation, with our own scripts for the force constants and sums", "known_error": "In our tests of r²SCAN on insulators without moments, the highest optical frequency at Γ, without any longitudinal shift, was typically 1.3% from the measured one (91 crystals) and the entropy at 298 K 1.2% (62), with nine in ten within about 6 and 4%, but one soft polar mode was 30% too low."}, "notes": ["The force constants are from frozen waves at 19 distinct wavevectors, on a superlattice that is at least 21 Å across.", "The LO–TO splitting is from Born charges and ε∞ found by perturbation theory with r²SCAN.", "The optical frequencies at Γ are without the shift of the longitudinal modes.", "The sums over the modes are given whether or not the crystal survives to each temperature, and leave out anharmonicity and thermal expansion.", "An instability between the calculated wavevectors could be missed, as could a weak one to a uniform strain.", "The Debye temperature is that of a Debye spectrum with the same mean frequency, and can lie far from the usual one, which rests on the sound waves.", "The dispersion's lines are in the reciprocal axes of the conventional cell, and run from Γ up to the wave that doubles the primitive cell. A point with * is interpolated, which is least sure for the lowest branches, and can make a real mode imaginary. At ζ = 0 the longitudinal modes have their shift for that direction.", "The remaining notes are on the crystal's structure and ground state.", "The gap in r²SCAN is typically 20 to 30% too narrow, by our tests."], "structure": {"cell": {"a": 5.451}, "sites": [["Ga", "4a", 0, 0, 0], ["P", "4c", 0.25, 0.25, 0.25]], "relaxed_in": "r²SCAN", "starting_structure": "a measured one from the Crystallography Open Database"}, "values": {"has_imaginary_modes": false, "highest_frequency_cm-1": 397, "optical_frequencies_at_gamma_cm-1": [360, 360, 360], "highest_longitudinal_frequency_at_gamma_cm-1": 397, "frequencies_at_zone_boundary_cm-1": {"L": [84, 84, 234, 358, 358, 372], "X": [109, 109, 252, 358, 358, 369]}, "dispersion_cm-1": {"(ζ, 0, 0)": {"ζ = 0": [0, 0, 0, 360, 360, 397], "ζ = 1/4": [59, 59, 88, 358, 358, 395], "ζ = 1/2": [93, 93, 167, 356, 356, 388], "ζ = 3/4": [106, 106, 227, 357, 357, 377], "ζ = 1": [109, 109, 252, 358, 358, 369]}, "(ζ, ζ, 0)": {"ζ = 0": [0, 0, 0, 360, 360, 397], "ζ = 1/4": [62, 83, 124, 357, 357, 392], "ζ = 1/2": [99, 135, 193, 346, 354, 391], "ζ = 3/4": [109, 144, 227, 338, 356, 390], "ζ = 1": [109, 109, 252, 358, 358, 369]}, "(ζ, ζ, ζ)": {"ζ = 0": [0, 0, 0, 360, 360, 397], "ζ = 1/8*": [43, 43, 87, 359, 359, 394], "ζ = 1/4": [70, 70, 162, 357, 357, 387], "ζ = 3/8*": [82, 82, 214, 358, 358, 376], "ζ = 1/2": [84, 84, 234, 358, 358, 372]}}, "density_of_states": {"bin_width_cm-1": 20, "percent_of_modes": [0, 0, 1, 2, 8, 13, 8, 4, 1, 3, 8, 3, 0, 0, 0, 0, 4, 29, 1, 16]}, "mean_frequency_cm-1": 251, "mean_frequency_by_element_cm-1": {"Ga": 181, "P": 322}, "debye_temperature_of_the_mean_frequency_K": 482, "widest_gap_cm-1": 77, "branch_groups": [{"branches": 3, "range_cm-1": [0, 252], "kinetic_energy_percent": {"Ga": 83, "P": 17}}, {"branches": 2, "range_cm-1": [329, 361], "kinetic_energy_percent": {"P": 82, "Ga": 18}}, {"branches": 1, "range_cm-1": [369, 397], "kinetic_energy_percent": {"P": 85, "Ga": 15}}], "zero_point_energy_meV_per_atom": 46.8, "vibrational_free_energy_meV_per_atom": {"50 K": 46, "100 K": 44, "200 K": 31, "298 K": 9, "600 K": -98, "1000 K": -299}, "vibrational_entropy_J_per_K_mol_atoms": {"50 K": 1.9, "100 K": 7.1, "200 K": 17.4, "298 K": 25.5, "600 K": 41.6, "1000 K": 54.1}, "isochoric_heat_capacity_J_per_K_mol_atoms": {"50 K": 4.5, "100 K": 10.8, "200 K": 18.7, "298 K": 21.7, "600 K": 24.1, "1000 K": 24.6}, "isochoric_specific_heat_at_298_K_J_per_g_K": 0.43, "mean_on_site_force_constant_N_per_m": {"Ga": 172, "P": 206}, "rms_displacement_along_one_axis_at_298_K_Å": {"Ga": 0.082, "P": 0.077}, "rms_displacement_along_one_axis_at_0_K_Å": {"Ga": 0.041, "P": 0.046}}, "measured": ["The measured heat capacity is 22.1 J/(K·mol of atoms), at 300 K (quoted by Nath et al., arXiv:1603.06924, 2016).", "The measured standard entropy is 25.25 J/(K·mol of atoms), at 298 K, by adiabatic calorimetry (Yamaguchi et al., Journal of the Japan Institute of Metals and Materials, 1996).", "The measured highest Raman-active phonon that isn't an LO mode is 367 cm⁻¹, at 300 K, by Raman scattering (quoted by Samarasingha and Zollner, arXiv:2105.06662, 2021).", "A measured heat capacity is at constant pressure, and so tends to lie above one at constant volume. It also includes any share of the spins and of the conduction electrons.", "A measured entropy includes any share of the spins and of the conduction electrons, and what expansion adds, which a value at a fixed volume leaves out.", "A measured frequency includes anharmonicity, which a harmonic one leaves out, and a mode that the measurement doesn't see can lie higher.", "Measured: Debye temperature 468 K (zincblende).", "Measured: Debye temperature 446 K (sphalerite).", "Measured: Debye temperature 460 K (zincblende, 0 K).", "Measured: heat capacity 44.11 J/(mol K) (298.15 K).", "Measured: heat capacity 43.903 J/(mol K), or 21.951 J/(K·mol of atoms) (zincblende, 300 K).", "Measured: heat capacity 44.4 J/(mol K) (298 K).", "Measured: highest zone-centre phonon 367 cm⁻¹ (zinc blende, Raman spectroscopy).", "Measured: highest zone-centre phonon 367.3 cm⁻¹ (zinc blende, 300 K, Raman scattering).", "Measured: standard entropy 52.33 J/(mol K), or 26.16 J/(K·mol of atoms) (298 K).", "Measured: standard entropy 12.5 cal/(mol K) (298 K).", "Measured: zone-centre LO phonon 403 cm⁻¹ (zincblende, Raman).", "Measured: zone-centre LO phonon 402 cm⁻¹ (300 K).", "Measured: zone-centre LO phonon 403 cm⁻¹ (approximate, 430 nm particles with bulk-like spectrum, Raman scattering)."], "ground_state": {"method": "r²SCAN", "program": "dft", "energy_above_hull_meV_per_atom": 0, "magnetic_order": "none"}, "notes_on_the_results": {"notes": ["The zone's boundary is listed only where a wave doubles the cell. The softest mode there has 74% of its kinetic energy on Ga and 26% on P, and moves the atoms mostly across the wavevector. Ga moves furthest."]}, "run_times": {"this_property": ["r²SCAN single point, 16 runs: from 1 s (2 atoms, 8×8×8 k-mesh) to 24 s (8 atoms, 128 k-points) on 4 vCPUs (Intel Xeon), summing to 4.0 min.", "r²SCAN single point, 28 runs (16 atoms, 64 k-points): 14 to 43 s each on 16 vCPUs (Intel Xeon), summing to 12 min.", "r²SCAN DFPT permittivity and Born charges with their ground state (2 atoms, 7×7×7 k-mesh, 8×8×8 k-mesh for the field's response in a reduced basis): 25 s on 4 vCPUs (Intel Xeon).", "phonopy, phonon spectrum and thermal properties from given force constants (2 atoms): 3 s on 4 vCPUs (Intel Xeon).", "phonopy, phonon density of states from given force constants (2 atoms): 3 s on 4 vCPUs (Intel Xeon).", "phonopy, phonon dispersion from given force constants (2 atoms): 2 s on 4 vCPUs (Intel Xeon).", "Together these used 3.6 vCPU-hours."]}}